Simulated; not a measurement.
{"material": "amorphous SiO₂/largely crystalline HfO₂ with an oxide layer of P", "family": "dipole layers between amorphous silica and largely crystalline hafnia", "design": {"dopant": "P", "codopant": null, "share": 50}, "added_cations_1e14_per_cm2": {"P": 7.26}, "method": "Learned potentials made this structure. NEP89 quenched the two films, and PET-MAD relaxed them, and then, with every mass set to 25 u, melted the middle of the stack at 5000 K, held it at 3200 K for 4.5 ps, cooled it to 1400 K in 9 ps and then to 100 K, and relaxed it. r²SCAN at 500 eV (PAW, Γ point, dipole correction) then relaxed it for up to 12 steps, towards 0.12 eV/Å. Atoms tagged 0 stayed where the potentials put them, and those tagged 2 moved as one body. The undoped stacks' and crystalline oxides' values were calculated beforehand in the DFT code, with the same PAW files. A threshold shift is the vacuum step of a blank, which is the same stack with a layer of HfO₂, less this stack's. In trials with P alone, no chain of bonds joined the silica to the hafnia in 3 of 16 cells. The shift of such a cell is that of two separate faces with the oxide between them, and not of a bonded gate stack.", "check_against_measurements": "This method missed its check: for six elements, differences between mean shifts were 0.32 V off, where 0.25 was allowed and predicting no change gives 0.44. That supports a large change's direction, and not its size. The other quantities are unchecked. No measured shift was compared for P.", "limits": "There is no silicon channel, gate metal or fixed charge, and the layer was put at the interface by hand. The potentials have no explicit long-range electrostatics. PET-MAD's energies favour large dipoles more than r²SCAN's do, so it probably exaggerates differences between layers. The slab's free faces can set its gap. The melt's height is fixed by an assumed volume for each oxide, which the added thickness mostly repeats.", "note": "This is one small glass. Its step scatters from glass to glass by 0.6 to 1.2 V, depending on the layer, so only the mean of many is a prediction. A state's shares are as the DFT code divides it among the atoms, and another division would give other shares.", "zero_of_the_shifts": "The blank only adds HfO₂ to HfO₂, which should shift nothing, yet its vacuum step lies 0.26 ± 0.05 V from that of the stack with no layer, for an unknown cause. So the zero of these shifts is unsure by about that much, and those from the blank were mostly more negative than the measured ones.", "threshold_shift_of_all_cells_V": {"mean": -0.386, "standard_error": 0.126, "cells": 123, "mean_from_the_stack_with_no_layer": -0.117}, "r2SCAN": {"vacuum_step_hafnia_less_silica_eV": -0.412, "slab_gap_eV": 3.426, "highest_filled_state_shares": {"O": 0.96, "Si": 0.0, "Hf": 0.04, "P": 0.0}, "lowest_empty_state_shares": {"O": 0.37, "Si": 0.0, "Hf": 0.6, "P": 0.02}, "threshold_shift_V": -1.417, "largest_force_left_eV_per_angstrom": 0.067, "dopants": {"P": {"effective_coordination_number": 3.91, "oxygen_bond_angstrom": 1.538, "share_of_its_oxygens_on_Si": 0.07, "share_of_its_oxygens_on_Hf": 0.8}}, "Si_O_Si_bridges": 47, "oxygens_on_one_Si": 2, "O_O_bonds": 0}, "structure_from_the_learned_potentials": {"cell_angstrom": [10.5, 10.5, 30.0], "elements": "O O Si O O Si O O O O Si Si O Si O O Si Si Si O Si O O O Si Si O O O O Si Si O O O O Si O O O O O Si O Si Si O Si O O O O Si O O O O O O O O Si O Si Si Si O O Si O O O O O Hf O O O O O O Hf Hf Hf Hf O Hf Hf O O O O O O O Hf O Hf O O O O O O Hf O Hf Hf O O Hf O Hf O O O O O Hf Hf Hf O O Hf O O O Hf O O O Hf Hf O O Hf O O O O Hf Hf O O O O O O P O O O O P O P O O P O O O P O O O O P P P O O", "tags": "1001110011011110011100101001010001101000000101000011000101100111111101012112212121111221111122222121122112221122212211111111222211122122121122221111111111111111111111111111", "positions_angstrom": [[6.959, 6.059, 10.976], [4.109, 6.675, 7.203], [1.584, 4.051, 7.726], [9.102, 9.603, 11.931], [8.016, 6.4, 13.455], [1.616, 4.097, 10.894], [2.352, 7.379, 5.45], [8.678, 5.124, 7.344], [3.726, 2.119, 9.679], [8.79, 3.473, 9.438], [1.629, 8.667, 6.171], [8.308, 5.934, 11.88], [1.072, 8.712, 12.373], [1.64, 8.88, 9.331], [6.547, 10.282, 11.965], [1.655, 8.47, 7.797], [7.398, 9.168, 8.26], [2.61, 8.733, 12.939], [7.976, 0.003, 11.176], [2.931, 3.5, 11.637], [3.836, 0.393, 6.028], [2.869, 3.189, 7.258], [3.295, 7.333, 12.516], [0.127, 3.354, 7.562], [2.946, 6.645, 11.11], [7.943, 5.652, 5.98], [7.91, 9.407, 5.16], [0.154, 8.786, 9.955], [6.96, 10.434, 7.339], [2.594, 7.82, 10.066], [5.672, 6.67, 7.623], [6.789, 10.482, 5.718], [5.194, 10.15, 5.478], [2.211, 10.396, 9.463], [3.744, 9.836, 12.526], [5.534, 3.272, 6.385], [10.202, 8.498, 11.488], [0.074, 8.82, 5.683], [6.182, 8.06, 8.319], [6.534, 6.389, 6.292], [7.602, 4.289, 5.107], [2.514, 9.981, 5.776], [3.943, 3.288, 6.029], [4.734, 10.289, 10.114], [9.007, 8.393, 5.885], [4.958, 0.08, 11.711], [3.984, 0.674, 7.634], [2.973, 6.073, 6.197], [8.116, 2.613, 7.01], [3.692, 1.853, 5.274], [0.299, 3.183, 11.194], [1.79, 4.234, 9.305], [9.042, 3.619, 7.858], [3.614, 4.779, 5.375], [7.008, 1.477, 5.074], [4.297, 5.986, 10.556], [8.846, 6.849, 5.332], [1.664, 5.663, 11.353], [8.658, 4.341, 11.883], [8.65, 8.45, 7.484], [5.913, 5.393, 8.591], [3.654, 0.591, 9.191], [8.511, 1.587, 11.214], [9.178, 3.077, 10.962], [4.258, 2.801, 11.043], [5.713, 5.308, 10.218], [9.472, 7.009, 11.493], [5.526, 3.777, 10.721], [7.038, 2.917, 5.844], [7.792, 9.834, 9.688], [1.665, 5.462, 6.948], [4.786, 1.658, 12.044], [0.441, 5.983, 24.92], [0.311, 2.93, 18.286], [3.163, 4.322, 20.803], [8.081, 7.724, 22.911], [5.36, 0.729, 23.106], [3.86, 9.524, 18.947], [8.125, 2.472, 24.865], [4.319, 9.529, 21.307], [0.435, 2.483, 24.925], [4.164, 0.802, 20.281], [3.28, 8.079, 20.476], [10.26, 4.13, 16.686], [5.152, 8.919, 17.548], [0.434, 9.486, 24.926], [6.833, 4.224, 24.492], [7.968, 6.688, 18.07], [9.745, 5.877, 21.089], [8.11, 0.178, 16.189], [0.757, 2.704, 15.597], [1.386, 4.403, 20.141], [8.081, 4.222, 22.907], [8.125, 9.469, 24.871], [5.36, 4.229, 23.102], [1.583, 7.734, 24.497], [0.11, 0.731, 23.109], [0.502, 0.461, 20.99], [2.831, 7.74, 22.91], [4.027, 2.559, 21.245], [8.021, 3.003, 19.929], [8.081, 0.721, 22.913], [5.36, 7.732, 23.104], [6.116, 1.227, 20.047], [6.304, 3.46, 16.294], [0.108, 7.734, 23.11], [4.245, 2.479, 23.392], [6.831, 7.724, 24.495], [8.139, 0.752, 18.793], [5.158, 0.336, 16.864], [1.581, 0.734, 24.5], [8.13, 5.968, 24.866], [9.496, 2.478, 23.394], [9.602, 9.526, 21.296], [5.684, 2.477, 24.92], [2.876, 9.485, 24.87], [7.101, 8.621, 17.732], [5.95, 5.349, 17.319], [9.924, 4.021, 20.104], [10.331, 7.763, 20.652], [1.418, 1.292, 18.046], [2.111, 1.081, 19.981], [3.039, 6.13, 15.152], [9.061, 9.78, 17.784], [2.832, 4.232, 22.906], [2.881, 5.984, 24.861], [2.879, 2.487, 24.868], [9.498, 5.978, 23.393], [0.902, 5.802, 16.978], [1.543, 8.935, 20.888], [3.76, 6.195, 21.183], [9.494, 9.481, 23.397], [6.83, 0.724, 24.497], [9.018, 8.014, 19.162], [5.688, 5.977, 24.916], [4.248, 5.98, 23.388], [9.146, 5.034, 18.241], [0.11, 4.228, 23.108], [10.208, 2.304, 21.167], [0.125, 10.479, 18.929], [1.586, 4.231, 24.495], [4.244, 9.481, 23.395], [5.683, 9.477, 24.923], [2.831, 0.738, 22.913], [2.725, 0.856, 16.464], [3.739, 1.83, 18.376], [9.382, 1.443, 14.477], [2.286, 7.888, 16.881], [4.07, 1.414, 16.913], [1.239, 0.685, 14.033], [6.615, 6.111, 19.486], [2.496, 8.623, 14.573], [4.485, 2.66, 16.118], [0.98, 7.241, 17.478], [10.293, 8.089, 17.026], [5.334, 5.732, 18.703], [4.485, 4.59, 19.203], [7.965, 6.731, 15.982], [0.413, 1.268, 15.072], [6.925, 4.737, 14.883], [1.211, 7.279, 19.007], [0.17, 0.491, 16.45], [7.234, 1.911, 19.244], [6.512, 2.561, 18.038], [8.532, 2.768, 16.423], [4.513, 8.084, 15.887], [6.864, 1.939, 14.923], [8.198, 1.531, 15.502], [8.093, 5.723, 14.842], [3.111, 7.537, 15.51], [4.514, 7.063, 18.615], [9.424, 4.99, 15.008]]}, "structure_after_r2SCAN": {"cell_angstrom": [10.5, 10.5, 30.0], "elements": "O O Si O O Si O O O O Si Si O Si O O Si Si Si O Si O O O Si Si O O O O Si Si O O O O Si O O O O O Si O Si Si O Si O O O O Si O O O O O O O O Si O Si Si Si O O Si O O O O O Hf O O O O O O Hf Hf Hf Hf O Hf Hf O O O O O O O Hf O Hf O O O O O O Hf O Hf Hf O O Hf O Hf O O O O O Hf Hf Hf O O Hf O O O Hf O O O Hf Hf O O Hf O O O O Hf Hf O O O O O O P O O O O P O P O O P O O O P O O O O P P P O O", "tags": "1001110011011110011100101001010001101000000101000011000101100111111101012112212121111221111122222121122112221122212211111111222211122122121122221111111111111111111111111111", "positions_angstrom": [[6.913, 6.045, 11.002], [4.109, 6.675, 7.203], [1.584, 4.051, 7.726], [9.08, 9.596, 11.933], [7.911, 6.26, 13.51], [1.596, 4.128, 10.889], [2.352, 7.379, 5.45], [8.678, 5.124, 7.344], [3.679, 2.118, 9.684], [8.776, 3.471, 9.432], [1.629, 8.667, 6.171], [8.248, 5.898, 11.923], [1.044, 8.654, 12.391], [1.61, 8.887, 9.332], [6.515, 10.295, 11.954], [1.655, 8.47, 7.797], [7.398, 9.168, 8.26], [2.58, 8.714, 12.972], [7.954, -0.002, 11.18], [2.901, 3.522, 11.639], [3.836, 0.393, 6.028], [2.869, 3.189, 7.258], [3.306, 7.345, 12.504], [0.127, 3.354, 7.562], [2.936, 6.674, 11.098], [7.943, 5.652, 5.98], [7.91, 9.407, 5.16], [0.133, 8.74, 9.975], [6.96, 10.434, 7.339], [2.598, 7.868, 10.074], [5.672, 6.67, 7.623], [6.789, 10.482, 5.718], [5.194, 10.15, 5.478], [2.152, 10.418, 9.436], [3.705, 9.844, 12.575], [5.534, 3.272, 6.385], [10.17, 8.468, 11.513], [0.074, 8.82, 5.683], [6.182, 8.06, 8.319], [6.534, 6.389, 6.292], [7.602, 4.289, 5.107], [2.514, 9.981, 5.776], [3.943, 3.288, 6.029], [4.666, 10.287, 10.135], [9.007, 8.393, 5.885], [4.911, 0.078, 11.729], [3.984, 0.674, 7.634], [2.973, 6.073, 6.197], [8.116, 2.613, 7.01], [3.692, 1.853, 5.274], [0.279, 3.21, 11.182], [1.79, 4.247, 9.302], [9.042, 3.619, 7.858], [3.614, 4.779, 5.375], [7.008, 1.477, 5.074], [4.268, 5.999, 10.519], [8.846, 6.849, 5.332], [1.645, 5.699, 11.328], [8.614, 4.313, 11.881], [8.65, 8.45, 7.484], [5.913, 5.393, 8.591], [3.611, 0.595, 9.188], [8.503, 1.578, 11.201], [9.161, 3.073, 10.954], [4.216, 2.804, 11.044], [5.682, 5.304, 10.213], [9.404, 6.997, 11.569], [5.483, 3.775, 10.712], [7.038, 2.917, 5.844], [7.782, 9.827, 9.692], [1.665, 5.462, 6.948], [4.735, 1.659, 12.046], [0.253, 5.739, 24.946], [0.165, 2.689, 18.302], [3.01, 4.076, 20.837], [7.893, 7.48, 22.937], [5.172, 0.484, 23.132], [3.734, 9.27, 18.965], [7.937, 2.228, 24.891], [4.129, 9.285, 21.334], [0.247, 2.239, 24.951], [4.012, 0.557, 20.318], [3.124, 7.835, 20.482], [10.122, 3.896, 16.706], [5.004, 8.656, 17.553], [0.246, 9.241, 24.952], [6.645, 3.979, 24.518], [7.824, 6.454, 18.106], [9.598, 5.638, 21.095], [7.935, -0.05, 16.211], [0.583, 2.458, 15.608], [1.237, 4.136, 20.17], [7.893, 3.977, 22.933], [7.937, 9.225, 24.897], [5.172, 3.984, 23.128], [1.395, 7.49, 24.523], [-0.078, 0.487, 23.135], [0.351, 0.223, 21.039], [2.643, 7.496, 22.936], [3.868, 2.31, 21.274], [7.858, 2.773, 19.906], [7.893, 0.476, 22.939], [5.172, 7.488, 23.13], [5.959, 0.99, 20.03], [6.137, 3.227, 16.28], [-0.08, 7.489, 23.136], [4.057, 2.235, 23.418], [6.643, 7.48, 24.522], [7.992, 0.522, 18.786], [4.964, 0.056, 16.831], [1.393, 0.489, 24.526], [7.942, 5.724, 24.892], [9.308, 2.234, 23.42], [9.456, 9.282, 21.32], [5.496, 2.233, 24.946], [2.688, 9.241, 24.896], [6.947, 8.378, 17.754], [5.79, 5.09, 17.33], [9.772, 3.779, 20.131], [10.182, 7.531, 20.676], [1.268, 1.05, 18.089], [1.962, 0.832, 20.012], [2.798, 5.971, 15.009], [8.926, 9.55, 17.791], [2.644, 3.987, 22.932], [2.693, 5.739, 24.887], [2.691, 2.242, 24.894], [9.31, 5.733, 23.42], [0.779, 5.559, 16.978], [1.391, 8.69, 20.894], [3.59, 5.953, 21.204], [9.306, 9.236, 23.423], [6.642, 0.479, 24.523], [8.896, 7.778, 19.162], [5.5, 5.733, 24.942], [4.06, 5.736, 23.414], [9.004, 4.798, 18.239], [-0.078, 3.984, 23.134], [10.034, 2.059, 21.182], [-0.033, 10.251, 18.958], [1.398, 3.987, 24.521], [4.056, 9.237, 23.421], [5.495, 9.232, 24.949], [2.643, 0.493, 22.939], [2.541, 0.63, 16.478], [3.601, 1.56, 18.388], [9.229, 1.18, 14.496], [2.161, 7.649, 16.858], [3.902, 1.154, 16.918], [1.081, 0.436, 14.065], [6.474, 5.836, 19.506], [2.462, 8.528, 14.599], [4.326, 2.402, 16.124], [0.856, 7.001, 17.471], [10.172, 7.852, 17.022], [5.188, 5.467, 18.724], [4.339, 4.334, 19.231], [7.828, 6.5, 16.026], [0.253, 1.018, 15.104], [6.781, 4.535, 14.877], [1.087, 7.049, 19.0], [0.004, 0.241, 16.475], [7.076, 1.673, 19.228], [6.357, 2.309, 18.008], [8.374, 2.544, 16.419], [4.403, 7.766, 15.9], [6.719, 1.702, 14.904], [8.039, 1.294, 15.515], [7.956, 5.513, 14.868], [2.977, 7.336, 15.473], [4.382, 6.805, 18.636], [9.277, 4.765, 15.032]]}, "run_times": ["melt and quench of 2 cells with the learned potential PET-MAD, 64 runs (172 atoms): 2,562 to 6,478 s each on 4 vCPUs (AMD EPYC, Intel Xeon).", "r²SCAN relaxation, 127 runs (172 atoms): 106 to 929 s each on 16 vCPUs (AMD EPYC, Intel Xeon).", "HSE06 single point, 4 runs (172 atoms): 365 to 768 s each on 16 vCPUs (AMD EPYC, Intel Xeon)."]}